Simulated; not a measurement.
{"material": "amorphous Hf₃₁Zr₂₉La₂₁Ti₁₉ oxide", "nominal_atomic_percent": {"Hf": 10.71, "La": 7.25, "O": 65.46, "Ti": 6.56, "Zr": 10.02}, "how_its_cells_were_made": "The learned potential PET-MAD-S 1.6 cooled 6 melts of about 100 atoms (starting temperature 4300 to 4500 K) at 94 to 99 K/ps, with its pressure corrected to DFT's, to 45% of their starting temperature, and then to 300 K in a few ps. VASP, in r²SCAN+rVV10 without spin, then relaxed each glass's atoms and volume at 0 K. Springs kept the hot anions from pairing. So fast a quench leaves more disorder than a real glass has, and the composition may really crystallise or unmix.", "cell": "Number 2 of 6. One cell's values scatter about the glass's.", "atoms_in_the_cell": {"Hf": 11, "La": 6, "O": 65, "Ti": 7, "Zr": 10}, "structure": {"method": "A learned potential's quench, last relaxed in r²SCAN+rVV10 by our DFT code.", "cubic_cell_side_angstrom": 10.676, "positions_angstrom": {"Hf": [[3.1, 3.63, 9.35], [4.56, 6.65, 6.92], [2.05, 4.73, 2.72], [9.9, 4.22, 8.53], [6.19, 4.9, 2.92], [4.13, 2.42, 2.25], [4.8, 10.66, 0.4], [1.43, 6.34, 7.04], [10.51, 8.78, 9.5], [6.41, 8.96, 5.68], [9.88, 3.93, 5.0]], "La": [[7.93, 0.93, 3.47], [6.97, 8.73, 8.99], [9.85, 8.04, 3.11], [1.11, 0.82, 4.0], [3.32, 3.54, 5.73], [6.52, 2.85, 10.23]], "O": [[2.86, 6.05, 5.48], [5.3, 6.34, 1.75], [1.61, 1.89, 6.01], [5.16, 9.49, 7.54], [0.34, 4.88, 1.62], [3.89, 8.63, 2.75], [2.88, 4.84, 0.53], [3.53, 1.61, 4.0], [8.75, 8.08, 10.32], [7.87, 4.89, 1.62], [4.01, 2.6, 7.9], [9.41, 8.42, 7.78], [2.68, 9.94, 4.88], [8.57, 2.24, 5.74], [5.91, 3.25, 1.85], [6.59, 7.32, 6.95], [10.36, 0.06, 6.79], [1.89, 1.85, 9.52], [9.56, 2.82, 3.25], [9.42, 5.75, 4.47], [8.44, 4.66, 6.96], [7.55, 10.26, 6.92], [5.7, 4.98, 6.39], [8.77, 3.21, 9.9], [5.52, 0.1, 5.41], [5.84, 8.93, 0.73], [3.37, 9.66, 10.19], [0.72, 6.99, 8.83], [1.37, 9.64, 8.45], [6.45, 6.63, 4.05], [5.41, 0.72, 2.26], [8.37, 8.1, 5.27], [6.96, 2.27, 7.83], [4.03, 2.02, 0.19], [0.3, 4.73, 6.71], [1.15, 3.93, 4.27], [10.33, 2.32, 8.02], [1.1, 4.35, 9.32], [2.79, 7.26, 0.17], [4.62, 7.44, 8.84], [0.0, 1.93, 0.87], [4.05, 4.26, 3.32], [2.1, 2.68, 1.93], [2.91, 0.21, 1.73], [4.6, 8.02, 5.3], [0.59, 7.84, 5.62], [9.61, 5.5, 10.25], [5.48, 2.42, 5.73], [1.18, 9.17, 3.05], [5.89, 0.49, 9.5], [3.07, 5.25, 7.87], [0.38, 7.82, 0.7], [3.28, 0.26, 7.57], [9.12, 10.64, 9.44], [7.33, 4.17, 4.51], [6.44, 9.36, 3.61], [9.12, 10.14, 1.91], [8.14, 1.73, 1.19], [7.81, 7.49, 1.95], [2.81, 7.92, 7.12], [0.74, 10.32, 0.31], [9.66, 10.14, 4.47], [1.94, 6.72, 2.89], [6.74, 6.41, 10.05], [4.93, 4.48, 9.72]], "Ti": [[6.84, 3.41, 6.25], [9.43, 0.53, 0.54], [8.19, 6.48, 0.34], [6.11, 8.01, 2.35], [9.85, 9.02, 6.12], [1.76, 1.31, 0.57], [3.33, 9.22, 8.31]], "Zr": [[4.57, 6.27, 10.52], [5.23, 0.93, 7.35], [1.32, 0.95, 7.71], [4.35, 10.4, 3.84], [9.44, 3.6, 1.27], [1.12, 5.97, 10.66], [7.68, 6.12, 5.57], [2.16, 8.85, 1.32], [8.74, 1.12, 7.53], [2.6, 7.93, 4.47]]}}, "density": {"method": "The volume that VASP's r²SCAN+rVV10 gave after the learned potential's quench.", "known_error": "It was 4% from the measured density (root mean square) in 45 oxide glasses and dense films.", "g_per_cm3": 6.94}, "thermal_conductivity": {"method": "Calculated by the harmonic theory of Allen and Feldman, in r²SCAN+rVV10 without spin, by our plane-wave PAW DFT code. That relaxed the cell's atoms again at its volume, to 0.003 eV/Å, and found its force constants by perturbation theory, at 500 eV and Γ. They were interpolated to 4×4×4 wavevectors, with the long-ranged forces of the Born charges. A mode's diffusivity sums its couplings to the others by the heat flux, and we gave that sum's delta function a Gaussian's standard deviation of 1.1 meV, which is four spacings of the lower half of the modes. The modes have Bose–Einstein statistics, and the structure is frozen at every temperature. Anharmonicity, the long free paths of sound waves, any electrons' heat and a film's interfaces are left out.", "known_error": "It usually reads low, and it failed its check on films. For about 55 bulk oxide glasses at room temperature, it gave a median 0.8 of the measured value, and 0.65 to 1.1 for eight in ten. About a quarter of those were measured as diffusivities, which we multiplied by our own heat capacities. For 19 oxide and nitride films the median was 0.8 too, but that range was 0.5 to 1.6, and it predicted the changes between one laboratory's films no better than assuming none. In–Zn and In–Ga–Zn oxides read 0.45 to 0.75, and no oxide of Hf or Zr could be checked. Other temperatures are nearly unchecked, and the cold values can be much lower still, as Si₃N₄'s was at 100 K.", "at_300_k_w_per_m_k": 0.924, "along_x_y_and_z_at_300_k_w_per_m_k": [0.905, 0.954, 0.913], "by_temperature_w_per_m_k": {"100 K": 0.434, "150 K": 0.621, "200 K": 0.758, "250 K": 0.855, "300 K": 0.924, "400 K": 1.01, "500 K": 1.06, "600 K": 1.08}}, "dielectric_response": {"method": "Perturbation theory in r²SCAN+rVV10 by our DFT code, on a shifted 2×2×2 mesh, with the ions' part from the harmonic modes at Γ. One soft mode can dominate that part in a cell.", "known_error": "These weren't themselves checked against measurements. In 356 oxide cells both constants were a median 2% above those of a method in VASP, whose static constant erred by about 25% against measured oxides. That one was 1.6 to 1.8 times too high for five of nine films with much La or Zr, and only 0.4 to 0.6 of the four highest measured constants, those of Nb₂O₅, SrTa₂O₆, LaLuO₃ and a bismuth borate.", "electronic_dielectric_constant": 4.85, "static_dielectric_constant": 27.0, "mean_born_charges_e": {"Hf": 5.17, "La": 4.39, "O": -2.6, "Ti": 4.8, "Zr": 5.19}}, "run_times": ["r²SCAN+rVV10 relaxation, perturbation theory with a field and Allen–Feldman sums in our DFT code (99 atoms): 719 s on 16 vCPUs (AMD EPYC)."]}